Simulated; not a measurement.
{"formula": "Ba2MnPdO6", "space_group": "R-3m", "property": "electronic permittivity and Born charges", "method": {"name": "HSE06 perturbation theory, with the ions held, on the structure from r²SCAN+U (U = 1.7 eV on Mn), in its magnetic order and averaged over that order's domains", "program": "dft", "known_error": "In our tests of HSE06 on 15 magnetic insulators, beside four in which it gave no value or didn't finish, the electronic permittivity was typically 6% from the measured one, and no crystal's mean error was much over 10%, except in two compounds of Eu, whose values were 20 and 51% too high."}, "notes": ["The indices and the reflectance, at normal incidence, hold well below the gap and above the vibrations, and the polarisability is by Clausius and Mossotti's relation. A single permittivity is a mean over directions, and the single index and the reflectance follow from the mean electronic permittivity. The principal indices are listed lowest first, and the birefringence is their spread.", "Tensors have x along a and y in the plane of a and b, and a Born tensor is that of the atom at its site's listed position, with a row for each direction of the field. An element's sites are numbered in the structure's order.", "The remaining notes are on the crystal's structure and ground state.", "In our tests on oxides, the gap in r²SCAN with a U missed measured ones by 0.5 eV on average, and was about as often too wide as too narrow.", "r²SCAN+U can choose the wrong magnetic order, or give one to a crystal that really has none."], "caution": "Some of these results are doubtful; see the notes after them.", "values": {"electronic_permittivity": 6.76, "refractive_index": 2.6, "principal_refractive_indices": [2.501, 2.501, 2.785], "birefringence": 0.284, "reflectance_below_the_gap": 0.197, "electronic_polarisability_Å3_per_formula_unit": 21.0, "electronic_permittivity_tensor": [[6.26, 0, 0], [0, 6.26, 0], [0, 0, 7.76]], "born_charges_e": [{"site": "Ba1", "mean": 2.96, "tensor": [[2.95, 0, 0], [0, 2.95, 0], [0, 0, 3.0]]}, {"site": "Ba2", "mean": 2.95, "tensor": [[3.21, 0, 0], [0, 3.21, 0], [0, 0, 2.43]]}, {"site": "Mn1", "mean": 7.94, "tensor": [[7.9, 0, 0], [0, 7.9, 0], [0, 0, 8.01]]}, {"site": "Mn2", "mean": 3.37, "tensor": [[0.74, 0, 0], [0, 0.74, 0], [0, 0, 8.62]]}, {"site": "Pd", "mean": 4.4, "tensor": [[4.35, 0, 0], [0, 4.35, 0], [0, 0, 4.51]]}, {"site": "O1", "mean": -2.22, "tensor": [[-2.13, 0.58, -0.6], [0.58, -1.46, 0.35], [0.1, -0.06, -3.08]]}, {"site": "O2", "mean": -3.1, "tensor": [[-3.91, 1.32, -1.55], [1.32, -2.39, 0.9], [-1.92, 1.11, -3.0]]}]}, "structure": {"cell": {"a": 5.717, "c": 28.336}, "sites": [["Ba", "6c", 0, 0, 0.1227], ["Ba", "6c", 0, 0, 0.2902], ["Mn", "3a", 0, 0, 0], ["Mn", "3b", 0, 0, 0.5], ["Pd", "6c", 0, 0, 0.4099], ["O", "18h", 0.149, 0.851, 0.4574], ["O", "18h", 0.1569, 0.8431, 0.04]], "relaxed_in": "r²SCAN+U (U = 1.7 eV on Mn)", "starting_structure": "a calculated one from the Alexandria database"}, "ground_state": {"method": "r²SCAN+U", "program": "dft", "energy_above_hull_meV_per_atom": 52, "magnetic_order": "antiferromagnetic", "kind_of_order_is_decided_in_this_method": false}, "notes_on_the_results": {"notes": ["Where the gap without exact exchange is narrow or closed, as it is here, HSE06's electronic permittivity can be far off.", "The structure's stability wasn't tested in HSE06. In r²SCAN+U a vibration at Γ is imaginary, at 109i cm⁻¹.", "The remaining notes are on the crystal's structure and ground state.", "The magnetic order is undecided, since the lowest states are too close to rank with confidence."]}, "run_times": {"this_property": ["HSE06 single point (40 atoms, 16 k-points, spin-polarised): 98 s on 16 vCPUs (Intel Xeon).", "HSE06 DFPT permittivity and Born charges with their ground state (40 atoms, 16 k-points, further k-points of its own for the field's response, spin-polarised): 43 min on 32 vCPUs (Intel Xeon).", "Together these used 23 vCPU-hours."]}}